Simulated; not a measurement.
{"material": "amorphous SiO₂/largely crystalline HfO₂ with an oxide layer of 75% Mg and 25% Ca", "family": "dipole layers between amorphous silica and largely crystalline hafnia", "design": {"dopant": "Mg", "codopant": "Ca", "share": 25}, "added_cations_1e14_per_cm2": {"Ca": 1.81, "Mg": 5.44}, "method": "Learned potentials made this structure. NEP89 quenched the two films, and PET-MAD relaxed them, and then, with every mass set to 25 u, melted the middle of the stack at 5000 K, held it at 3200 K for 4.5 ps, cooled it to 1400 K in 9 ps and then to 100 K, and relaxed it. r²SCAN at 500 eV (PAW, Γ point, dipole correction) then relaxed it for up to 12 steps, towards 0.12 eV/Å. Atoms tagged 0 stayed where the potentials put them, and those tagged 2 moved as one body. The undoped stacks' and crystalline oxides' values were calculated beforehand in the DFT code, with the same PAW files. A threshold shift is the vacuum step of a blank, which is the same stack with a layer of HfO₂, less this stack's.", "check_against_measurements": "This method missed its check: for six elements, differences between mean shifts were 0.32 V off, where 0.25 was allowed and predicting no change gives 0.44. That supports a large change's direction, and not its size. The other quantities are unchecked. No measured shift was compared for Ca.", "limits": "There is no silicon channel, gate metal or fixed charge, and the layer was put at the interface by hand. The potentials have no explicit long-range electrostatics. PET-MAD's energies favour large dipoles more than r²SCAN's do, so it probably exaggerates differences between layers. The slab's free faces can set its gap. The melt's height is fixed by an assumed volume for each oxide, which the added thickness mostly repeats.", "note": "This is one small glass. Its step scatters from glass to glass by 0.6 to 1.2 V, depending on the layer, so only the mean of many is a prediction. A state's shares are as the DFT code divides it among the atoms, and another division would give other shares.", "zero_of_the_shifts": "The blank only adds HfO₂ to HfO₂, which should shift nothing, yet its vacuum step lies 0.26 ± 0.05 V from that of the stack with no layer, for an unknown cause. So the zero of these shifts is unsure by about that much, and those from the blank were mostly more negative than the measured ones.", "threshold_shift_of_all_cells_V": {"mean": -0.391, "standard_error": 0.074, "cells": 128, "mean_from_the_stack_with_no_layer": -0.126}, "r2SCAN": {"vacuum_step_hafnia_less_silica_eV": -0.421, "slab_gap_eV": 4.351, "highest_filled_state_shares": {"O": 0.95, "Si": 0.0, "Hf": 0.05, "Ca": 0.0, "Mg": 0.0}, "lowest_empty_state_shares": {"O": 0.67, "Si": 0.18, "Hf": 0.04, "Ca": 0.02, "Mg": 0.09}, "threshold_shift_V": -1.259, "largest_force_left_eV_per_angstrom": 0.102, "dopants": {"Ca": {"effective_coordination_number": 4.85, "oxygen_bond_angstrom": 2.321, "share_of_its_oxygens_on_Si": 0.4, "share_of_its_oxygens_on_Hf": 0.7}, "Mg": {"effective_coordination_number": 4.21, "oxygen_bond_angstrom": 2.034, "share_of_its_oxygens_on_Si": 0.39, "share_of_its_oxygens_on_Hf": 0.67}}, "Si_O_Si_bridges": 44, "oxygens_on_one_Si": 8, "O_O_bonds": 0}, "structure_from_the_learned_potentials": {"cell_angstrom": [10.5, 10.5, 28.0], "elements": "O O Si O O Si O Si Si O O O Si O O O O O O O O O O Si O O O O O Si Si O Si Si O O O O Si O O O O Si Si O Si Si Si O O Si Si O Si O O O Si O O O Si O Si O O Si O O O Si O O Hf O O O Hf O Hf O O O O O O Hf O O Hf O O O O O Hf O Hf O Hf O Hf O Hf Hf O Hf Hf Hf O Hf O O Hf O O Hf O Hf O Hf O O O O O O O O Hf Hf O Hf O O O O Hf O Hf O O O Ca Mg Mg O Mg O O Mg Mg Mg O O O Ca O O", "tags": "1011100100000111101111000110011001011110001000101000001011010010000110101212212112111221121111211222112222122221212121221122122111121112222112121111111111111111", "positions_angstrom": [[4.569, 7.98, 11.752], [4.267, 9.809, 8.7], [2.575, 0.827, 12.155], [1.543, 4.565, 11.76], [1.172, 1.15, 12.889], [1.011, 0.326, 6.653], [6.202, 9.382, 6.78], [8.363, 1.897, 12.956], [4.406, 6.244, 7.122], [1.91, 1.123, 5.551], [3.037, 5.492, 7.512], [6.726, 3.792, 5.092], [10.164, 8.204, 6.54], [0.993, 6.241, 9.922], [8.313, 0.797, 18.954], [2.964, 9.732, 12.644], [9.646, 2.555, 13.633], [7.624, 4.59, 7.51], [2.429, 8.767, 10.184], [8.427, 0.286, 12.926], [3.676, 1.797, 12.805], [2.611, 0.752, 10.482], [8.337, 10.475, 7.77], [10.288, 6.881, 9.082], [7.386, 8.302, 8.819], [1.714, 3.856, 9.204], [7.575, 8.913, 11.36], [5.408, 3.419, 7.374], [9.9, 5.67, 8.076], [3.001, 8.378, 11.657], [7.495, 9.422, 12.879], [10.489, 1.35, 7.358], [3.357, 1.663, 6.078], [0.834, 4.651, 10.303], [8.288, 2.269, 6.438], [8.038, 2.56, 11.545], [2.136, 7.168, 12.26], [5.619, 6.017, 17.221], [7.62, 7.699, 10.299], [9.252, 4.658, 5.588], [2.946, 2.609, 7.359], [0.332, 9.541, 5.927], [6.004, 9.947, 13.361], [2.288, 4.052, 7.688], [7.985, 3.82, 6.12], [8.599, 2.178, 9.074], [8.368, 3.316, 10.171], [4.647, 9.438, 7.159], [2.758, 10.1, 9.286], [0.233, 6.815, 5.905], [1.908, 10.267, 7.877], [6.268, 4.406, 8.363], [8.918, 1.454, 7.677], [4.84, 5.424, 5.756], [2.62, 5.594, 12.426], [10.433, 8.205, 8.154], [2.73, 5.379, 14.008], [6.895, 3.995, 9.807], [7.622, 9.087, 7.434], [9.113, 7.082, 10.195], [4.16, 0.255, 6.306], [5.475, 5.844, 8.33], [0.513, 1.876, 14.252], [4.175, 7.852, 6.912], [10.364, 5.351, 6.544], [8.543, 8.26, 6.381], [1.026, 4.237, 6.686], [5.325, 6.516, 11.952], [5.822, 6.214, 13.445], [4.233, 2.712, 5.162], [5.787, 2.577, 17.387], [5.255, 3.833, 5.777], [0.42, 5.979, 17.031], [6.778, 0.782, 22.848], [7.169, 2.435, 18.88], [6.781, 4.282, 22.858], [1.527, 0.78, 22.848], [4.966, 3.954, 15.409], [2.822, 9.522, 22.479], [8.078, 4.188, 18.562], [7.052, 6.051, 18.73], [9.548, 2.53, 21.088], [5.696, 0.756, 19.218], [3.044, 5.601, 16.823], [1.51, 3.039, 14.8], [9.22, 7.782, 22.9], [6.826, 6.028, 20.896], [4.415, 4.246, 17.601], [5.653, 4.355, 19.27], [6.823, 9.532, 20.89], [1.746, 5.91, 18.688], [0.471, 0.758, 19.163], [2.943, 7.637, 18.719], [4.476, 7.811, 15.39], [6.827, 2.538, 20.894], [8.282, 6.491, 17.108], [6.906, 3.089, 15.648], [1.575, 6.026, 20.896], [2.825, 2.526, 22.482], [6.779, 7.783, 22.849], [7.164, 9.536, 18.827], [8.281, 7.821, 19.2], [8.074, 9.528, 22.474], [4.295, 9.524, 21.088], [0.161, 0.78, 21.374], [8.075, 2.528, 22.478], [5.836, 9.578, 17.241], [8.075, 6.029, 22.481], [2.824, 6.024, 22.483], [0.16, 7.779, 21.375], [3.968, 7.776, 22.906], [4.393, 0.793, 17.519], [3.973, 4.274, 22.908], [8.52, 9.435, 17.177], [5.409, 7.776, 21.378], [0.48, 7.662, 19.255], [4.297, 6.026, 21.095], [9.844, 0.751, 17.302], [1.526, 7.776, 22.851], [0.164, 4.279, 21.378], [4.619, 0.842, 15.287], [1.893, 9.528, 18.756], [9.219, 0.776, 22.899], [9.546, 9.53, 21.083], [2.941, 4.245, 19.008], [3.967, 0.771, 22.901], [1.577, 2.536, 20.895], [3.294, 9.608, 17.195], [0.43, 4.353, 19.266], [0.148, 2.649, 17.39], [4.49, 7.89, 17.403], [5.414, 4.278, 21.382], [8.021, 1.64, 16.521], [1.664, 2.568, 18.75], [2.95, 0.837, 18.965], [4.3, 2.528, 21.095], [1.573, 9.527, 20.892], [9.223, 4.277, 22.902], [5.409, 0.776, 21.376], [5.725, 7.805, 19.163], [9.685, 7.797, 17.711], [1.53, 4.279, 22.856], [0.498, 9.428, 17.338], [9.547, 6.029, 21.092], [7.514, 6.469, 14.967], [4.409, 5.878, 14.922], [5.368, 1.263, 13.416], [9.763, 4.154, 10.382], [4.289, 9.444, 14.403], [6.991, 2.212, 13.824], [3.187, 2.53, 17.095], [1.604, 4.96, 15.564], [3.431, 2.544, 15.016], [9.571, 4.437, 17.341], [0.072, 0.803, 15.368], [4.076, 5.47, 11.657], [7.981, 8.469, 14.068], [7.239, 10.175, 15.54], [8.255, 4.404, 15.59], [6.559, 6.595, 10.869]]}, "structure_after_r2SCAN": {"cell_angstrom": [10.5, 10.5, 28.0], "elements": "O O Si O O Si O Si Si O O O Si O O O O O O O O O O Si O O O O O Si Si O Si Si O O O O Si O O O O Si Si O Si Si Si O O Si Si O Si O O O Si O O O Si O Si O O Si O O O Si O O Hf O O O Hf O Hf O O O O O O Hf O O Hf O O O O O Hf O Hf O Hf O Hf O Hf Hf O Hf Hf Hf O Hf O O Hf O O Hf O Hf O Hf O O O O O O O O Hf Hf O Hf O O O O Hf O Hf O O O Ca Mg Mg O Mg O O Mg Mg Mg O O O Ca O O", "tags": "1011100100000111101111000110011001011110001000101000001011010010000110101212212112111221121111211222112222122221212121221122122111121112222112121111111111111111", "positions_angstrom": [[4.632, 7.995, 11.634], [4.267, 9.809, 8.7], [2.716, 0.874, 12.073], [1.576, 4.606, 11.742], [1.316, 1.197, 12.788], [1.011, 0.326, 6.653], [6.202, 9.382, 6.78], [8.527, 1.904, 12.873], [4.406, 6.244, 7.122], [1.91, 1.123, 5.551], [3.037, 5.492, 7.512], [6.726, 3.792, 5.092], [10.164, 8.204, 6.54], [1.016, 6.249, 9.89], [8.636, 0.859, 18.849], [3.096, 9.786, 12.572], [9.821, 2.64, 13.434], [7.624, 4.59, 7.51], [2.422, 8.794, 10.175], [8.618, 0.299, 12.775], [3.834, 1.855, 12.664], [2.676, 0.795, 10.411], [8.337, 10.475, 7.77], [10.288, 6.881, 9.082], [7.386, 8.302, 8.819], [1.722, 3.852, 9.202], [7.637, 8.921, 11.296], [5.408, 3.419, 7.374], [9.9, 5.67, 8.076], [3.07, 8.415, 11.621], [7.624, 9.466, 12.794], [10.489, 1.35, 7.358], [3.357, 1.663, 6.078], [0.851, 4.665, 10.296], [8.288, 2.269, 6.438], [8.025, 2.587, 11.524], [2.215, 7.2, 12.235], [5.889, 6.11, 16.999], [7.653, 7.691, 10.276], [9.252, 4.658, 5.588], [2.946, 2.609, 7.359], [0.332, 9.541, 5.927], [6.155, 10.032, 13.254], [2.288, 4.052, 7.688], [7.985, 3.82, 6.12], [8.599, 2.178, 9.074], [8.378, 3.334, 10.156], [4.647, 9.438, 7.159], [2.766, 10.11, 9.273], [0.233, 6.815, 5.905], [1.908, 10.267, 7.877], [6.268, 4.406, 8.363], [8.918, 1.454, 7.677], [4.84, 5.424, 5.756], [2.699, 5.623, 12.348], [10.433, 8.205, 8.154], [2.901, 5.388, 13.911], [6.896, 3.99, 9.796], [7.622, 9.087, 7.434], [9.137, 7.066, 10.2], [4.16, 0.255, 6.306], [5.475, 5.844, 8.33], [0.659, 1.953, 14.118], [4.175, 7.852, 6.912], [10.364, 5.351, 6.544], [8.543, 8.26, 6.381], [1.026, 4.237, 6.686], [5.367, 6.525, 11.849], [5.896, 6.23, 13.32], [4.233, 2.712, 5.162], [5.997, 2.69, 17.252], [5.255, 3.833, 5.777], [0.661, 6.076, 16.851], [7.099, 0.885, 22.648], [7.48, 2.489, 18.667], [7.102, 4.384, 22.658], [1.848, 0.883, 22.648], [5.187, 4.03, 15.244], [3.143, 9.625, 22.279], [8.344, 4.28, 18.377], [7.331, 6.142, 18.539], [9.869, 2.633, 20.889], [6.012, 0.845, 19.015], [3.276, 5.677, 16.652], [1.672, 3.087, 14.67], [9.54, 7.885, 22.7], [7.147, 6.131, 20.696], [4.668, 4.354, 17.459], [5.934, 4.505, 19.076], [7.144, 9.634, 20.691], [2.022, 6.018, 18.509], [0.785, 0.856, 18.976], [3.245, 7.735, 18.53], [4.713, 7.88, 15.234], [7.148, 2.641, 20.694], [8.531, 6.609, 16.925], [7.115, 3.219, 15.537], [1.896, 6.129, 20.696], [3.146, 2.628, 22.282], [7.1, 7.886, 22.65], [7.457, 9.624, 18.637], [8.593, 7.921, 19.014], [8.395, 9.631, 22.275], [4.616, 9.627, 20.889], [0.482, 0.882, 21.175], [8.396, 2.631, 22.279], [6.114, 9.696, 17.031], [8.396, 6.132, 22.281], [3.144, 6.126, 22.284], [0.481, 7.882, 21.175], [4.289, 7.879, 22.706], [4.662, 0.907, 17.356], [4.294, 4.377, 22.708], [8.792, 9.556, 16.991], [5.73, 7.879, 21.178], [0.78, 7.768, 19.042], [4.618, 6.129, 20.896], [10.107, 0.845, 17.2], [1.848, 7.878, 22.651], [0.485, 4.382, 21.179], [4.796, 0.97, 15.147], [2.179, 9.618, 18.561], [9.54, 0.879, 22.7], [9.867, 9.633, 20.883], [3.227, 4.361, 18.866], [4.288, 0.874, 22.702], [1.898, 2.638, 20.695], [3.568, 9.71, 16.997], [0.718, 4.461, 19.053], [0.422, 2.735, 17.218], [4.78, 8.01, 17.234], [5.735, 4.381, 21.182], [8.234, 1.823, 16.538], [1.957, 2.674, 18.564], [3.249, 0.928, 18.794], [4.621, 2.631, 20.895], [1.894, 9.63, 20.692], [9.544, 4.38, 22.702], [5.73, 0.879, 21.176], [6.033, 7.907, 18.952], [9.957, 7.9, 17.509], [1.851, 4.381, 22.657], [0.777, 9.54, 17.15], [9.868, 6.132, 20.892], [7.564, 6.579, 14.894], [4.55, 5.946, 14.828], [5.536, 1.353, 13.286], [9.779, 4.162, 10.367], [4.468, 9.567, 14.369], [7.219, 2.128, 13.851], [3.416, 2.647, 16.942], [1.78, 5.024, 15.455], [3.614, 2.658, 14.881], [9.84, 4.514, 17.181], [0.131, 0.889, 15.199], [4.118, 5.489, 11.522], [8.123, 8.54, 13.99], [7.538, 10.361, 15.382], [8.452, 4.518, 15.402], [6.598, 6.575, 10.776]]}, "run_times": ["melt and quench of 2 cells with the learned potential PET-MAD, 64 runs (160 atoms): 2,763 to 6,867 s each on 4 vCPUs (AMD EPYC).", "r²SCAN relaxation, 128 runs (160 atoms): 96 to 1,149 s each on 16 vCPUs (AMD EPYC, Intel Xeon).", "HSE06 single point, 4 runs (160 atoms): 396 to 776 s each on 16 vCPUs (AMD EPYC, Intel Xeon)."]}